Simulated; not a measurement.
{"formula": "LaAuSb2", "space_group": "P4/nmm", "property": "relaxed structure and ground state", "method": {"name": "PBE0", "program": "dft", "in_general": "The crystal is relaxed with density functional theory in a plane-wave PAW code, using PBE0, a hybrid functional with a quarter of exact exchange, with spin. DFT starts from a learned potential's guess (PET-MAD or PET-OMat) where that lies near the starting structure, and from the starting structure too where the guess goes far. A few collinear magnetic orders are tried wherever a moment survives, and the relaxation keeps the starting symmetry unless such an order lowers it. All this is at 0 K, for perfectly ordered crystals, without zero-point energy, spin–orbit coupling, a Hubbard U or long-range dispersion forces. Here r²SCAN relaxes each crystal first and searches its magnetic orders. PBE0 then relaxes it again on a coarser k-mesh, and its energy is corrected to the usual mesh by the change that r²SCAN shows between the two. In HSE06, where we tested it, that leaves an error of about 2 meV per atom in an insulator, and up to 20 in a metal. Where both functionals give a crystal no moments and a gap of over 0.15 eV, and r²SCAN shows that the coarser mesh displaces its structure, that is corrected in the same way."}, "notes": ["PBE0 began from r²SCAN's result, and ran on a coarser k-mesh. Its energy is corrected to the usual mesh by the change that r²SCAN shows between the two, which in a metal leaves it uncertain by 5 to 20 meV per atom."], "values": {"volume_Å3_per_atom": 26.12, "density_g_per_cm3": 9.21, "formation_energy_eV_per_atom": -0.914, "band_gap_eV": 0.0, "magnetic_order": "none"}, "structure": {"origin_choice": 2, "cell": {"a": 4.417, "c": 10.71}, "sites": [["La", "2c", 0.25, 0.25, 0.254], ["Au", "2a", 0.75, 0.25, 0], ["Sb", "2b", 0.75, 0.25, 0.5], ["Sb", "2c", 0.25, 0.25, 0.831]], "relaxed_in": "PBE0", "starting_structure": "a measured one from the Crystallography Open Database", "before_relaxation": {"space_group": "P4/nmm", "origin_choice": 2, "cell": {"a": 4.436, "c": 10.432}, "sites": [["La", "2c", 0.25, 0.25, 0.2468], ["Au", "2a", 0.75, 0.25, 0], ["Sb", "2b", 0.75, 0.25, 0.5], ["Sb", "2c", 0.25, 0.25, 0.8306]]}}, "measured": ["Measured at an unlisted temperature: a = 4.436 Å and c = 10.432 Å (Journal of Alloys and Compounds 245, 5, 1996; COD 1510213). The relaxed volume is 1.8% larger. In the measured cell, the relaxed fractional coordinates put every atom within 0.08 Å of its measured place."], "notes_on_the_results": {"notes": ["Relaxed LaAuSb₂: space group P4/nmm, 8 atoms in the primitive cell, 26.12 Å³ per atom, 9.21 g/cm³", "Neighbours: La has 8 Sb (4 at 3.25 and 4 at 3.44 Å) and 4 Au at 3.50 Å [distorted cuboctahedron]. Au has 4 Sb at 2.86 Å, 4 Au at 3.12 Å and 4 La at 3.50 Å. Sb1 has 4 Sb at 3.12 Å and 4 La at 3.44 Å. Sb2 has 4 Au at 2.86 Å and 4 La at 3.25 Å.", "Formation energy: −0.914 eV per atom, from double hcp La (space group P6_3/mmc), fcc Au (space group Fm-3m) and rhombohedral Sb (space group R-3m).", "Magnetism: no moments. No lower state with moments came from a search in r²SCAN.", "r²SCAN had relaxed the crystal to 26.51 Å³ per atom.", "Band gap (PBE0): none, so it is a metal."]}, "run_times": {"this_calculation": ["r²SCAN single point, 7 runs (8 atoms): from 6 s (144 k-points, light settings) to 21 s (432 k-points) on 4 vCPUs, summing to 91 s.", "r²SCAN relaxation (8 atoms, 192 k-points, 6 steps): 27 s on 4 vCPUs (Intel Xeon).", "r²SCAN relaxation (8 atoms, 432 k-points, 4 steps): 7 s on 16 vCPUs (AMD EPYC).", "PBE0 relaxation (8 atoms, 64 k-points, 5 steps): 2.3 min on 16 vCPUs (AMD EPYC).", "Together these used 46 vCPU-minutes."]}}